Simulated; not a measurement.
{"formula": "La2Ag5Zn12", "space_group": "R-3m", "property": "orbital make-up of the electronic states", "method": {"name": "r²SCAN, with Löwdin's projections of the states", "program": "our DFT code", "known_error": "In our tests on 61 crystals, our DFT code and VASP agreed within 0.05 eV on a centre and 1 point on a share nine times in ten, but another choice of orbitals often changes a share by 10 to 60% of itself, and typically moves a centre by 0.1 eV, or by 0.3 for an early metal's d and 0.7 for a metal's p."}, "notes": ["Our DFT code projects the states on free atoms' orbitals, made orthogonal by Löwdin's method, and our own script averages over energy, so counts and shares are approximate.", "A shell's centre is the mean energy of the middle 80% of its filled states, over all its element's atoms, and its marks are the means around their 10% and 90% points. Its count includes its share of the bonds, so a formally empty shell has one too.", "In our tests against measurement (in arXiv:1505.05245 and arXiv:2007.11150), r²SCAN put the d states of Zn and Cd 1.6 to 3.2 eV too high.", "Energies are from the Fermi level, and states are counted down to −12 eV, or −17 for La 5d and Zn 3d. A shell may have gaps between its marks, so its centre is a mean and needn't be a level. Weight in a distant band can pull a mark far out, and the centre too.", "Densities of states are of both spins, and are converged to about 5%, except beside narrow peaks and in dips. Those at the Fermi level are averaged over about 0.1 eV, so beside a steep edge they take in its tail.", "The d shell of La is wide enough to take in part of the neighbours' states, so its weight in the filled states and at the Fermi level can be too high.", "The f shell of La is empty in the free atom, so its count is mixed in from other states, and its weight in the filled states and at the Fermi level depends much on the projection."], "caution": "Some of these results are doubtful; see the notes after them.", "values": {"filled_shells": {"La 5d": {"electrons_per_atom": 3.1, "centre_eV": -1.96, "lower_mark_eV": -6.3, "upper_mark_eV": -0.3}, "La 4f": {"electrons_per_atom": 0.2, "centre_eV": -1.62, "lower_mark_eV": -5.9, "upper_mark_eV": -0.2}, "Ag 4d": {"electrons_per_atom": 9.8, "centre_eV": -5.26, "lower_mark_eV": -6.7, "upper_mark_eV": -4.0}, "Zn 3d": {"electrons_per_atom": 10.0, "centre_eV": -7.5, "lower_mark_eV": -8.0, "upper_mark_eV": -6.9}}, "states_at_the_fermi_level_per_eV_per_atom": 0.36, "mean_states_per_eV_per_atom_in_ranges_from_the_fermi_level": {"−1.5 to 0 eV": 0.39, "−0.3 to 0 eV": 0.34, "0 to 0.3 eV": 0.34, "0 to 1.5 eV": 0.3}, "shares_at_the_fermi_level_percent": {"La 5d": 33, "La 4f": 3, "Ag 4d": 3, "Zn 3d": 1, "the rest": 59}, "states_at_the_fermi_level_per_eV_per_atom_of_its_element": {"La 5d": 1.15, "La 4f": 0.11, "Ag 4d": 0.044, "Zn 3d": 0.008}}, "structure": {"cell": {"a": 9.233, "c": 13.471}, "sites": [["La", "6c", 0, 0, 0.3417], ["Ag", "6c", 0, 0, 0.1022], ["Ag", "9d", 0.5, 0, 0.5], ["Zn", "18f", 0.2937, 0, 0], ["Zn", "18h", 0.1615, 0.8385, 0.4903]], "relaxed_in": "r²SCAN", "starting_structure": "a calculated one from the Alexandria database"}, "ground_state": {"method": "r²SCAN", "program": "our DFT code", "energy_above_hull_meV_per_atom": 25, "magnetic_order": "none"}, "notes_on_the_results": {"notes": ["Within 1.5 eV of the Fermi level the density of states, per eV and atom and averaged over about 0.1 eV, is highest (0.48) at −0.45 eV. Within 1.5 eV of the Fermi level it is lowest (0.23) at +0.95 eV.", "The rest of the states lies in shells that aren't named, such as most elements' outer s, or in no orbital, as between the atoms. At the Fermi level it is so large that the named shells are a poor description. Most metals' empty p shells aren't projected on, so their neighbours' counts and shares take in part of that weight."]}, "run_times": {"this_property": ["Our DFT code, r²SCAN single point with density of states (19 atoms, 5×5×5 k-mesh, 10×10×10 k-mesh for the density of states): 50 s on 16 vCPUs (Intel Xeon)."]}}